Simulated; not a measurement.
{"formula": "Co5Zn2GeB2", "space_group": "P4/mbm", "property": "Bader charges", "method": {"name": "r²SCAN, with Bader's analysis of the density", "program": "our DFT code", "known_error": "In our tests on over 100 crystals, our DFT code's and VASP's mean charges of an element differed by 0.01 e in the median, and by about 0.3 e at most, in perchlorates, where our DFT code's match a calculation with all the electrons."}, "notes": ["A Bader charge is not an oxidation state: in a salt it's usually smaller, and in an alloy it also counts how the atoms share the space.", "Our own script averages the atoms' charges, and gives any maximum of the density on a bond between two like atoms of a non-metal or metalloid to those atoms.", "Electrons between the atoms, as in an electride, count as an atom's unless the density has a maximum there.", "The remaining notes are on the crystal's structure and ground state.", "r²SCAN puts the magnetic metals Cr, Fe and Co too low in energy beside many of their compounds, so one that has been made can seem unstable, most of all where that element is among its competing phases."], "caution": "The crystal's structure or ground state is in some doubt; see the notes after the results.", "structure": {"cell": {"a": 8.637, "c": 2.71}, "sites": [["Co", "2c", 0, 0.5, 0.5], ["Co", "8j", 0.0718, 0.2156, 0.5], ["Zn", "4g", 0.1752, 0.6752, 0], ["Ge", "2a", 0, 0, 0], ["B", "4g", 0.3763, 0.8763, 0]], "relaxed_in": "r²SCAN", "starting_structure": "a calculated one from the Alexandria database"}, "values": {"mean_charges_e": {"Co": -0.09, "Zn": 0.55, "Ge": -0.01, "B": -0.32}, "mean_basin_volumes_Å3": {"Co": 10.6, "Zn": 10.4, "Ge": 12.7, "B": 7.2}}, "ground_state": {"method": "r²SCAN", "program": "our DFT code", "energy_above_hull_meV_per_atom": 53, "magnetic_order": "antiferromagnetic", "kind_of_order_is_decided_in_this_method": false}, "notes_on_the_results": {"notes": ["The remaining notes are on the crystal's structure and ground state.", "The magnetic order is undecided, since the lowest states are too close to rank with confidence. DFT often gives a metal weak moments that the real one lacks, so this one's may not be real."]}, "run_times": {"this_property": ["Our DFT code, r²SCAN single point with Bader charges (20 atoms, 450 k-points, spin-polarised): 63 s on 16 vCPUs (AMD EPYC)."]}}